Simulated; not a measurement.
{"formula": "Mg4NF5", "space_group": "C2/m", "property": "refractive index and optical absorption", "method": {"name": "r²SCAN by independent particles, moved to HSE06's gap, without excitons, local fields, phonons or spin–orbit coupling", "program": "dft", "known_error": "In our tests on 54 crystals with direct gaps over 1.2 eV, it missed the refractive index measured below the gap by 3% on average, while Abbe numbers were about a quarter too high, and absorption near the edge was often only half the measured."}, "notes": ["The onsets share the error of HSE06's gap. In our tests on 150 semiconductors to which it gave 1 to 4 eV, HSE06 missed the measured gap by 0.3 eV on average, and was up to about 1 eV too narrow in ionic ones.", "The remaining notes are on the crystal's structure and ground state.", "The gap of a halide in r²SCAN is typically 25 to 35% too narrow, by our tests."], "structure": {"cell": {"a": 12.768, "b": 3.092, "c": 5.915, "beta": 106.16}, "sites": [["Mg", "4i", 0.1694, 0, 0.1277], ["Mg", "4i", 0.4976, 0, 0.2349], ["N", "2a", 0, 0, 0], ["F", "2c", 0, 0, 0.5], ["F", "4i", 0.3259, 0, 0.1243], ["F", "4i", 0.3325, 0, 0.668]], "relaxed_in": "r²SCAN", "starting_structure": "a calculated one from the Alexandria database"}, "values": {"refractive_index_at_long_wavelengths": 1.52, "electronic_permittivity": 2.33, "refractive_index_at_589_nm": 1.54, "refractive_index_at_589_nm_by_polarisation": {"at 40° from a": 1.53, "along b": 1.54, "at 24° from c": 1.55}, "birefringence_at_long_wavelengths": 0.023, "birefringence_at_589_nm": 0.026, "abbe_number": 48, "onset_of_direct_absorption_at_1_per_μm_eV": 4.28, "onset_above_band_gap_eV": 0.69, "onset_of_direct_absorption_at_10_per_μm_eV": 7.72, "direct_absorption_at_589_nm_per_μm": 0, "efficiency_of_an_ideal_solar_cell_0.5_μm_thick_by_direct_absorption_percent": 0.4}, "ground_state": {"method": "r²SCAN", "program": "dft", "energy_above_hull_meV_per_atom": 93, "magnetic_order": "none"}, "notes_on_the_results": {"notes": ["Every transition is moved up by 0.89 eV, which makes the least direct gap 3.59 eV, as in HSE06. That is also its band gap.", "The transition across r²SCAN's least direct gap, at Γ, is weak: its Kane energy 2|p|²/m is 0.39 eV, as a mean over polarisations. The first transition at that point whose mean Kane energy is 1 eV or more lies 1.44 eV higher.", "Direct absorption that is under 1 per μm, but can still matter in a thick piece, begins at the least direct gap of 3.59 eV.", "Some polarisation reaches 1 per μm at 3.63 eV, and at 5.28 eV all of them do, a spread of 1.65 eV. The first polarisation lies along b and the last nearly perpendicular to the bc plane, 90° apart.", "Up to 11 eV, the mean ε₂, smoothed by 0.1 eV, has a peak of 2.0 at 9.9 eV."]}, "run_times": {"this_property": ["HSE06 single point with band energies (10 atoms, 96 k-points, bands at 2 k-points): 16 s on 16 vCPUs (AMD EPYC).", "r²SCAN single point with independent-particle optics, 2 runs (10 atoms, 160 k-points): 11 s (1 k-point for the optics, 16 empty bands) and 4.1 min (27 empty bands, k·p interpolation between the k-points) on 4 vCPUs (AMD EPYC).", "Together these used 21 vCPU-minutes."]}}